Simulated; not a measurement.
{"subject": "A step of wet etching: the Si–H bond of Si(OH)₃–H, attacked in water by water, helped by NH₃, with 3 further water molecules", "context": "The molecule can be a dissolved product of etching. The etchant is met in ammonia and the SC-1 clean. Clusters and etchants are crossed systematically, so this needn't be a workable etch, and one step's rate isn't a film's etch rate.", "cluster_smiles": "O[Si:1](O)(O)[H:2]", "etchant_smiles": "[OH2:3].N", "numbered_atoms": "1 is the centre, 2 leaves it, and 3 or an atom like it attacks. Protons on N, O, S and halogens are free to move, so the names are of the starting forms.", "total_charge": 0, "method": {"search": "A learned potential (OrbMol-v2), with a correction for the solvent that we fitted to DFT, searched at random for the complexes, intermediates and saddles, with protons passing directly or by way of the other molecules. It kept only paths on which the named etchant breaks the named bond, though a water may bind the centre too, and which leave the cluster's other bonds whole. So an attack by another of the molecules, on another bond or on a capping group may be faster. Most of that search ran on a quicker network that we taught to copy the potential, which then refined the lowest. All structures are closed shells, so no path by way of radicals, or of the solid's own electrons and holes, was searched.", "structures_and_vibrations": "B3LYP-D4 in PySCF, in a C-PCM continuum of water with SMD's radii (but at least 2 Å for metals), then converged the lowest candidates, followed each saddle downhill to both its ends by relaxations in short steps, and gave the vibrations, by differences of its forces. Its basis is def2-SVP on H to F, and def2-TZVP on heavier atoms without the main groups' f functions, with diffuse functions on N, chalcogens and halogens. Every structure, vibration and energy here is from DFT or beyond. ", "energies": "Final energies are single points by PySCF, in the def2-TZVPD basis with density fitting, in SMD's continuum of water at 25 °C, with SMD18's radii for Br and I and at least 2 Å for each metal. Elements past Kr have def2's scalar-relativistic core potentials, and there is no other relativity, no spin–orbit coupling and no counterpoise correction. The second continuum is C-PCM, with 1.2 times the van der Waals radii (1.32 Å for H, and at least 2.4 Å for metals) and no surface tensions. The values in a vacuum are on the same structures. There most ions with two or more negative charges don't bind their last electrons, which only the basis holds in. CCSD(T) is a composite estimate of its basis limit in a vacuum, with ωB97M-V's solvation energy added: Hartree–Fock in quadruple zeta, MP2's correlation extrapolated from triple and quadruple zeta (both by PySCF), and Psi4's DLPNO-CCSD(T) less its local MP2 in triple zeta, with its normal cut-offs, but for a tight one on pairs and looser ones on triples. The bases are jun-cc-pV(n+d)Z for H, B to F and Al to Cl, cc-pwCVnZ for the d block, and aug-cc-pwCVnZ less its highest diffuse shell for the heavier p block, with core potentials from Cu on. The d block's outer cores and the heavier p block's d shells are correlated, and other cores are frozen. On 14 small reactions of ours, the local approximation was 0.014 eV (0.6% of their mean size) from canonical CCSD(T) on average, and at most 0.04 eV (3%), and bound every complex a little too weakly.", "charges_and_bond_orders": "Charges, Wiberg's bond orders (both in intrinsic atomic orbitals) and frontier levels are ωB97M-V's in SMD. Atoms are numbered by their lines in that point's own structure, and angles are in degrees.", "free_energies": "A free energy adds to each method's energy the zero-point and thermal terms of a rigid rotor and harmonic oscillator, with Grimme's free-rotor entropy for soft modes, at 1 mol/L. Each state is the lowest arrangement that was found for it, with no symmetry number or entropy of conformers, so values are for one bond. Changes of conformer and of hydrogen bonds, the moves of protons away from an intermediate's centre or within the reactants' and products' complexes, and a metal's uptake of water are all taken to be fast.", "barriers_and_rates": "The barrier is the largest rise in free energy along the path, from the separate reactants, their complex, or any intermediate that is reached before that rise's top. B3LYP-D4, with estimated thermal terms, judges which minima off the path are so reached. But where such a minimum seemed deep enough to raise the barrier, and its way in lay within about 30 kJ/mol of that top, ωB97M-V at 25 °C settles it for all methods. Every method's barrier is along the path that is lowest by ωB97M-V, which needn't be its own lowest. Rates are Eyring's, with no tunnelling or recrossing. The continuum is that of pure water at 25 °C at every temperature, which is a rough stand-in for a hot or concentrated bath, and its own entropy is counted in the energy. Bringing molecules together costs a gas's entropy here, so a barrier from the separate reactants probably grows too fast with temperature, by roughly 15 kJ/mol in 100 K, and these rates give no reliable activation energy."}, "known_errors": "These calculations missed their check against measurements, in every method. On 31 measured rates of molecules in water, ωB97M-V's barriers are 13 kJ/mol (17%) off on average, which is over a hundredfold in rate. It orders 49 of 53 clearly different pairs of molecules' rates rightly, but its differences are about as far off as the measured ones are large. Against 19 etch rates of Si, Ge and their compounds, each taken as one site's barrier, it's 27 kJ/mol (30%) off, and orders only 16 of 21 clear pairs rightly, so it doesn't predict selectivities. Its 22 activation energies are 30 kJ/mol (51%) too low on average. No molecule tested an oxidation, fluoride's attack on Si, or any bond of Si or Ge but Si–O, and nothing tested HfO₂, ZrO₂, a low-k film or any III–V compound but AlN. For Si–Si and Si–H bonds, ωB97M-V's barriers are 4 kJ/mol (5%) off on average against five etch rates of silicon, in baths with no oxidant. Water's own path also runs in such a bath, so a barrier above water's doesn't mean that this etchant slows the step. In our own tests, three new searches in place of the one, with an earlier and less thorough way of following them up, moved 102 barriers by 4 kJ/mol (6%) on average, 13 of them by over 10, and by at most 26. Converging and vibrating the structures again in a triple-zeta basis on every atom moved 21 smaller cases' barriers by 1.2 kJ/mol (1.4%) on average, and by at most 4. The forces leave out the grid's response. Adding it, on a finer grid, moved 34 structures' free energies by 0.3 kJ/mol on average (0.4% of a typical barrier), and by at most 3.", "separate_reactants": {"about": "The zero of every level is the cluster alone at 1 mol/L, and the etchant together with its waters at 1 mol/L, each in the continuum.", "cluster": {"centre": "Si2", "centre's_charge": 1.71, "centre's_neighbours": [{"atoms": "Si2–H6", "group": "H, which leaves", "length_ang": 1.467, "bond_order": 0.85, "charge": -0.22}, {"atoms": "Si2–O1", "group": "OH", "length_ang": 1.639, "bond_order": 0.76, "charge": -0.92, "hydrogen_bonds_accepted": 0, "angle_from_the_leaving_atom": 106}, {"atoms": "Si2–O3", "group": "OH", "length_ang": 1.643, "bond_order": 0.76, "charge": -0.92, "hydrogen_bonds_accepted": 0, "angle_from_the_leaving_atom": 105}, {"atoms": "Si2–O4", "group": "OH", "length_ang": 1.646, "bond_order": 0.74, "charge": -0.92, "hydrogen_bonds_accepted": 0, "angle_from_the_leaving_atom": 114}], "highest_filled_eV": -11.606, "lowest_empty_eV": 0.813}, "etchant_with_its_waters": {"molecules": "NH₃ + 4 H₂O", "highest_filled_eV": -10.638, "imaginary_modes_counted_as_real_per_cm": ["34i"]}}, "mechanism": "associative: the centre takes a new group, and the bond breaks afterwards", "lowest_path_found": [{"point": "the reactants' complex", "molecules": "SiH₃O₃⁻ + NH₄⁺ + 4 H₂O", "free_energy_at_25_C_kJ_per_mol": {"ωB97M-V": 22.2, "PBE0-D3(BJ)": 11.9, "r²SCAN-D4": 7.3, "LC-ωPBE-D3(BJ)": 20.7, "CCSD(T)": 25.8, "ωB97M-V in C-PCM": 24.5}, "energy_without_thermal_terms_by_ωB97M-V_kJ_per_mol": -46.3, "centre": "Si2", "centre's_charge": 1.62, "centre's_neighbours": [{"atoms": "Si2–H5", "group": "H, which leaves", "length_ang": 1.484, "bond_order": 0.82, "charge": -0.25}, {"atoms": "Si2–O1", "group": "OH", "length_ang": 1.657, "bond_order": 0.74, "charge": -0.95, "hydrogen_bonds_accepted": 0, "angle_from_the_leaving_atom": 104}, {"atoms": "Si2–O3", "group": "OH", "length_ang": 1.674, "bond_order": 0.67, "charge": -0.92, "hydrogen_bonds_accepted": 1, "angle_from_the_leaving_atom": 108}, {"atoms": "Si2–O4", "group": "O", "length_ang": 1.596, "bond_order": 0.94, "charge": -1.08, "hydrogen_bonds_accepted": 2, "angle_from_the_leaving_atom": 113}]}, {"point": "saddle 1", "what": "Between the two ends of its descents, Si2–O10 forms and H24 moves from O10 to N7.", "unstable_mode_per_cm": "783i", "that_mode_mostly_changes": ["N7–H24", "O10–H24"], "free_energy_at_25_C_kJ_per_mol": {"ωB97M-V": 53.8, "PBE0-D3(BJ)": 51.4, "r²SCAN-D4": 42.0, "LC-ωPBE-D3(BJ)": 53.2, "CCSD(T)": 61.7, "ωB97M-V in C-PCM": 59.7}, "energy_without_thermal_terms_by_ωB97M-V_kJ_per_mol": -6.2, "centre": "Si2", "centre's_charge": 1.62, "centre's_neighbours": [{"atoms": "Si2–H5", "group": "H, which leaves", "length_ang": 1.484, "bond_order": 0.8, "charge": -0.27}, {"atoms": "Si2–O1", "group": "OH", "length_ang": 1.692, "bond_order": 0.68, "charge": -0.94, "hydrogen_bonds_accepted": 0, "angle_from_the_leaving_atom": 120}, {"atoms": "Si2–O3", "group": "OH", "length_ang": 1.742, "bond_order": 0.61, "charge": -0.96, "hydrogen_bonds_accepted": 0, "angle_from_the_leaving_atom": 90}, {"atoms": "Si2–O4", "group": "OH", "length_ang": 1.674, "bond_order": 0.71, "charge": -0.94, "hydrogen_bonds_accepted": 0, "angle_from_the_leaving_atom": 123}, {"atoms": "Si2–O10", "group": "OH₂", "length_ang": 1.93, "bond_order": 0.39, "charge": -0.76, "hydrogen_bonds_accepted": 1, "angle_from_the_leaving_atom": 83}], "other_changing_bonds": [{"atoms": "N7–H24", "length_ang": 1.319, "bond_order": 0.41}, {"atoms": "O10–H24", "length_ang": 1.189, "bond_order": 0.45}], "other_imaginary_modes_counted_as_real_per_cm": ["35i"]}, {"point": "intermediate 1", "what": "an adduct", "molecules": "SiH₅O₄⁻ + NH₄⁺ + 3 H₂O", "free_energy_at_25_C_kJ_per_mol": {"ωB97M-V": 44.6, "PBE0-D3(BJ)": 41.2, "r²SCAN-D4": 36.2, "LC-ωPBE-D3(BJ)": 45.2, "CCSD(T)": 50.5, "ωB97M-V in C-PCM": 44.4}, "energy_without_thermal_terms_by_ωB97M-V_kJ_per_mol": -36.2, "centre": "Si2", "centre's_charge": 1.63, "centre's_neighbours": [{"atoms": "Si2–H5", "group": "H, which leaves", "length_ang": 1.543, "bond_order": 0.74, "charge": -0.33}, {"atoms": "Si2–O1", "group": "OH", "length_ang": 1.764, "bond_order": 0.54, "charge": -0.9, "hydrogen_bonds_accepted": 1, "angle_from_the_leaving_atom": 178}, {"atoms": "Si2–O3", "group": "OH", "length_ang": 1.718, "bond_order": 0.63, "charge": -0.9, "hydrogen_bonds_accepted": 1, "angle_from_the_leaving_atom": 91}, {"atoms": "Si2–O4", "group": "OH", "length_ang": 1.718, "bond_order": 0.63, "charge": -0.9, "hydrogen_bonds_accepted": 1, "angle_from_the_leaving_atom": 90}, {"atoms": "Si2–O6", "group": "OH", "length_ang": 1.707, "bond_order": 0.67, "charge": -0.94, "hydrogen_bonds_accepted": 0, "angle_from_the_leaving_atom": 91}]}, {"point": "saddle 2", "what": "Between the two ends of its descents, Si2–H5 breaks.", "unstable_mode_per_cm": "320i", "that_mode_mostly_changes": ["Si2–H5"], "free_energy_at_25_C_kJ_per_mol": {"ωB97M-V": 76.8, "PBE0-D3(BJ)": 69.7, "r²SCAN-D4": 63.0, "LC-ωPBE-D3(BJ)": 78.3, "CCSD(T)": 90.7, "ωB97M-V in C-PCM": 81.7}, "energy_without_thermal_terms_by_ωB97M-V_kJ_per_mol": 15.4, "centre": "Si2", "centre's_charge": 1.84, "centre's_neighbours": [{"atoms": "Si2–H5", "group": "H, which leaves", "length_ang": 2.238, "bond_order": 0.22, "charge": -0.47}, {"atoms": "Si2–O1", "group": "OH", "length_ang": 1.666, "bond_order": 0.69, "charge": -0.94, "hydrogen_bonds_accepted": 0, "angle_from_the_leaving_atom": 172}, {"atoms": "Si2–O3", "group": "OH", "length_ang": 1.643, "bond_order": 0.76, "charge": -0.93, "hydrogen_bonds_accepted": 0, "angle_from_the_leaving_atom": 85}, {"atoms": "Si2–O4", "group": "OH", "length_ang": 1.664, "bond_order": 0.69, "charge": -0.89, "hydrogen_bonds_accepted": 1, "angle_from_the_leaving_atom": 78}, {"atoms": "Si2–O6", "group": "OH", "length_ang": 1.663, "bond_order": 0.7, "charge": -0.91, "hydrogen_bonds_accepted": 1, "angle_from_the_leaving_atom": 79}]}, {"point": "intermediate 2", "what": "an intermediate with the bond broken and a new group on the centre", "molecules": "SiH₄O₄ + NH₄⁺ + H⁻ + 3 H₂O", "free_energy_at_25_C_kJ_per_mol": {"ωB97M-V": 46.2, "PBE0-D3(BJ)": 35.7, "r²SCAN-D4": 25.4, "LC-ωPBE-D3(BJ)": 48.7, "CCSD(T)": 59.3, "ωB97M-V in C-PCM": 44.8}, "energy_without_thermal_terms_by_ωB97M-V_kJ_per_mol": -17.5, "centre": "Si2", "centre's_charge": 1.93, "centre's_neighbours": [{"atoms": "Si2–H5", "group": "H, which leaves", "length_ang": 3.418, "bond_order": 0, "charge": -0.54}, {"atoms": "Si2–O1", "group": "OH", "length_ang": 1.636, "bond_order": 0.75, "charge": -0.92, "hydrogen_bonds_accepted": 0, "angle_from_the_leaving_atom": 152}, {"atoms": "Si2–O3", "group": "OH", "length_ang": 1.629, "bond_order": 0.78, "charge": -0.96, "hydrogen_bonds_accepted": 0, "angle_from_the_leaving_atom": 41}, {"atoms": "Si2–O4", "group": "OH", "length_ang": 1.637, "bond_order": 0.75, "charge": -0.94, "hydrogen_bonds_accepted": 0, "angle_from_the_leaving_atom": 91}, {"atoms": "Si2–O6", "group": "OH", "length_ang": 1.651, "bond_order": 0.71, "charge": -0.92, "hydrogen_bonds_accepted": 1, "angle_from_the_leaving_atom": 87}]}, {"point": "saddle 3", "what": "Between the two ends of its descents, H12 moves from O3 to H5.", "unstable_mode_per_cm": "1176i", "that_mode_mostly_changes": ["H5–H12", "O3–H12"], "free_energy_at_25_C_kJ_per_mol": {"ωB97M-V": 47.9, "PBE0-D3(BJ)": 37.2, "r²SCAN-D4": 24.0, "LC-ωPBE-D3(BJ)": 50.6, "CCSD(T)": 61.2, "ωB97M-V in C-PCM": 50.4}, "energy_without_thermal_terms_by_ωB97M-V_kJ_per_mol": -9.3, "centre": "Si2", "centre's_charge": 1.91, "centre's_neighbours": [{"atoms": "Si2–H5", "group": "H, which leaves", "length_ang": 3.327, "bond_order": 0, "charge": -0.43}, {"atoms": "Si2–O1", "group": "OH", "length_ang": 1.645, "bond_order": 0.74, "charge": -0.92, "hydrogen_bonds_accepted": 0, "angle_from_the_leaving_atom": 151}, {"atoms": "Si2–O3", "group": "OH", "length_ang": 1.609, "bond_order": 0.86, "charge": -1.02, "hydrogen_bonds_accepted": 0, "angle_from_the_leaving_atom": 37}, {"atoms": "Si2–O4", "group": "OH", "length_ang": 1.646, "bond_order": 0.72, "charge": -0.95, "hydrogen_bonds_accepted": 0, "angle_from_the_leaving_atom": 93}, {"atoms": "Si2–O6", "group": "OH", "length_ang": 1.662, "bond_order": 0.69, "charge": -0.92, "hydrogen_bonds_accepted": 1, "angle_from_the_leaving_atom": 90}], "other_changing_bonds": [{"atoms": "O3–H12", "length_ang": 1.171, "bond_order": 0.46}, {"atoms": "H5–H12", "length_ang": 1.089, "bond_order": 0.42}]}, {"point": "the products' complex", "molecules": "SiH₃O₄⁻ + NH₄⁺ + H₂ + 3 H₂O", "free_energy_at_25_C_kJ_per_mol": {"ωB97M-V": -59.1, "PBE0-D3(BJ)": -57.2, "r²SCAN-D4": -73.9, "LC-ωPBE-D3(BJ)": -56.7, "CCSD(T)": -54.8, "ωB97M-V in C-PCM": -56.5}, "energy_without_thermal_terms_by_ωB97M-V_kJ_per_mol": -108.6, "centre": "Si2", "centre's_charge": 1.88, "centre's_neighbours": [{"atoms": "Si2–H5", "group": "H₂, which leaves", "length_ang": 3.966, "bond_order": 0, "charge": 0.0}, {"atoms": "Si2–O1", "group": "OH", "length_ang": 1.657, "bond_order": 0.71, "charge": -0.92, "hydrogen_bonds_accepted": 0}, {"atoms": "Si2–O3", "group": "OH", "length_ang": 1.676, "bond_order": 0.66, "charge": -0.91, "hydrogen_bonds_accepted": 1}, {"atoms": "Si2–O4", "group": "OH", "length_ang": 1.651, "bond_order": 0.72, "charge": -0.95, "hydrogen_bonds_accepted": 0}, {"atoms": "Si2–O9", "group": "O", "length_ang": 1.586, "bond_order": 0.96, "charge": -1.1, "hydrogen_bonds_accepted": 2}], "imaginary_modes_counted_as_real_per_cm": ["61i"]}], "barrier": {"at_25_C_kJ_per_mol": {"ωB97M-V": 76.8, "PBE0-D3(BJ)": 69.7, "r²SCAN-D4": 63.0, "LC-ωPBE-D3(BJ)": 78.3, "CCSD(T)": 90.7, "ωB97M-V in C-PCM": 81.7}, "range_over_the_methods_kJ_per_mol": 27.7, "that_range_as_percent_of_ωB97M-V's_barrier": 36, "by_ωB97M-V_it_runs": "from the separate reactants to saddle 2", "its_parts_by_ωB97M-V_kJ_per_mol": {"energy_in_a_vacuum": 33.3, "the_continuum": -17.9, "zero_point_energy": 6.6, "thermal_enthalpy": -3.7, "minus_T_times_entropy": 58.5}, "the_same_rise_by_the_structures'_B3LYP-D4_kJ_per_mol": 87.4}, "rates": [{"celsius": 25, "barrier_by_ωB97M-V_kJ_per_mol": 76.8, "log10_of_the_rate_per_second_with_1_mol_per_L_of_etchant": {"ωB97M-V": -0.7, "PBE0-D3(BJ)": 0.6, "r²SCAN-D4": 1.8, "LC-ωPBE-D3(BJ)": -0.9, "CCSD(T)": -3.1, "ωB97M-V in C-PCM": -1.5}, "log10_of_the_dilute_rate_constant_from_the_separate_reactants_by_ωB97M-V_L_per_mol_s": -0.7}, {"celsius": 80, "barrier_by_ωB97M-V_kJ_per_mol": 87.8, "log10_of_the_rate_per_second_with_1_mol_per_L_of_etchant": {"ωB97M-V": -0.1, "PBE0-D3(BJ)": 0.9, "r²SCAN-D4": 1.9, "LC-ωPBE-D3(BJ)": -0.3, "CCSD(T)": -2.2, "ωB97M-V in C-PCM": -0.8}}], "another_path": {"mechanism": "associative: the centre takes a new group, and the bond breaks afterwards", "points": ["the reactants' complex", "saddle 1", "intermediate 1", {"point": "saddle 4", "what": "Between the two ends of its descents, Si2–H5 breaks and H18 moves from N7 to H5.", "unstable_mode_per_cm": "1077i", "that_mode_mostly_changes": ["N7–H18", "H5–H18"], "free_energy_at_25_C_kJ_per_mol": {"ωB97M-V": 82.8, "PBE0-D3(BJ)": 73.7, "r²SCAN-D4": 59.4, "LC-ωPBE-D3(BJ)": 83.4, "CCSD(T)": 93.7, "ωB97M-V in C-PCM": 85.1}, "energy_without_thermal_terms_by_ωB97M-V_kJ_per_mol": 26.7, "centre": "Si2", "centre's_charge": 1.82, "centre's_neighbours": [{"atoms": "Si2–H5", "group": "H₂, which leaves", "length_ang": 1.933, "bond_order": 0.28, "charge": -0.31}, {"atoms": "Si2–O1", "group": "OH", "length_ang": 1.665, "bond_order": 0.72, "charge": -0.92, "hydrogen_bonds_accepted": 0, "angle_from_the_leaving_atom": 81}, {"atoms": "Si2–O3", "group": "OH", "length_ang": 1.7, "bond_order": 0.63, "charge": -0.9, "hydrogen_bonds_accepted": 1, "angle_from_the_leaving_atom": 178}, {"atoms": "Si2–O4", "group": "OH", "length_ang": 1.645, "bond_order": 0.74, "charge": -0.94, "hydrogen_bonds_accepted": 0, "angle_from_the_leaving_atom": 83}, {"atoms": "Si2–O6", "group": "OH", "length_ang": 1.679, "bond_order": 0.67, "charge": -0.89, "hydrogen_bonds_accepted": 1, "angle_from_the_leaving_atom": 83}], "other_changing_bonds": [{"atoms": "H5–H18", "length_ang": 1.008, "bond_order": 0.44}, {"atoms": "N7–H18", "length_ang": 1.319, "bond_order": 0.42}]}, "the products' complex"], "barrier_at_25_C_kJ_per_mol": {"ωB97M-V": 82.8, "PBE0-D3(BJ)": 73.7, "r²SCAN-D4": 59.4, "LC-ωPBE-D3(BJ)": 83.4, "CCSD(T)": 93.7, "ωB97M-V in C-PCM": 85.1}}, "net_reaction": {"about": "That bond's reaction with the neutral reagent, between separate molecules in the continuum with no explicit water, each at 1 mol/L but for water, which is pure. Against eight measured equilibria, ωB97M-V's net reactions are 28 kJ/mol (109%) too favourable for the four in which HF replaces a borate's OH, and 6 (47%) off on average for the rest.", "smiles": "O + O[SiH](O)O >> O[Si](O)(O)O + [H][H]", "free_energy_at_25_C_kJ_per_mol": {"ωB97M-V": -88.4, "PBE0-D3(BJ)": -81.8, "r²SCAN-D4": -95.5, "LC-ωPBE-D3(BJ)": -84.6, "CCSD(T)": -87.6, "ωB97M-V in C-PCM": -95.7}, "energy_without_thermal_terms_by_ωB97M-V_kJ_per_mol": -77.0}, "starts_in_the_search": 8913, "series": ["Si–H, with OH or SiH₃ on the centre, in which what changes is the number of SiH₃ groups on the centre", "Si–H, with OH or GeH₃ on the centre, in which what changes is the number of GeH₃ groups on the centre", "Si–H, with H or OH on the centre, in which what changes is the number of OH groups on the centre", "Si–H, with OH or F on the centre, in which what changes is the number of F groups on the centre", "Si(OH)₃–H with each etchant"], "structures_ang": {"the separate cluster": ["O 0.189 -1.413 -0.868", "Si 0.120 0.157 -0.403", "O 1.232 0.567 0.734", "O -1.411 0.406 0.147", "H -0.138 -2.109 -0.278", "H 0.459 0.957 -1.584", "H 1.162 0.207 1.633", "H -1.613 1.229 0.619"], "the reactants' complex": ["O -0.720 1.188 -2.057", "Si -0.402 -0.379 -1.621", "O 1.228 -0.395 -1.242", "O -1.302 -0.923 -0.420", "H -0.591 -1.144 -2.878", "O -0.442 -2.829 1.156", "N -1.881 0.827 1.465", "O 2.147 1.730 0.224", "O -0.325 2.851 0.148", "O 2.073 -2.567 0.171", "H -0.641 1.869 -1.349", "H 1.567 -1.199 -0.767", "H 1.881 0.957 -0.334", "H -0.908 -3.645 0.923", "H -0.811 -2.122 0.533", "H -1.393 1.697 1.174", "H -2.886 1.006 1.544", "H -1.525 0.525 2.377", "H 2.832 2.188 -0.287", "H -1.681 0.070 0.708", "H 0.629 2.590 0.235", "H -0.342 3.819 0.124", "H 1.189 -2.793 0.563", "H 2.304 -3.322 -0.391"], "saddle 1": ["O 2.367 0.064 0.447", "Si 1.008 -0.471 1.302", "O 1.880 -1.242 2.598", "O 0.306 -1.897 0.775", "H 0.348 0.438 2.270", "O 0.247 -0.374 -2.611", "N 0.246 3.000 0.251", "O -2.728 0.067 -0.080", "O -1.575 -2.037 -1.399", "O -0.023 0.519 0.006", "H 3.195 -0.210 0.869", "H 2.323 -2.070 2.360", "H -0.298 -1.882 0.008", "H -0.383 -1.089 -2.361", "H 1.095 -0.823 -2.749", "H -0.473 3.381 0.872", "H 1.158 3.239 0.650", "H 0.165 3.485 -0.648", "H -3.065 -0.156 0.802", "H -1.776 0.300 0.059", "H -2.197 -1.395 -0.980", "H -2.091 -2.828 -1.613", "H 0.161 0.286 -0.937", "H 0.112 1.696 0.109"], "intermediate 1": ["O -1.898 -0.306 -0.339", "Si -0.946 -1.791 -0.287", "O -0.008 -1.250 -1.621", "O -0.473 -1.333 1.299", "H -0.107 -3.081 -0.179", "O -2.362 -2.690 -0.605", "N 0.643 1.160 1.874", "O -1.058 2.205 -0.133", "O 2.959 1.212 0.203", "O 1.048 1.275 -1.742", "H -2.509 -0.299 -1.088", "H 0.664 -1.900 -1.875", "H 0.112 -1.999 1.688", "H -2.173 -3.637 -0.672", "H 0.718 1.406 2.864", "H 0.023 1.824 1.374", "H 0.224 0.204 1.756", "H 1.580 1.176 1.416", "H -1.437 1.279 -0.209", "H -1.794 2.816 -0.282", "H 2.335 1.214 -0.571", "H 3.426 0.365 0.148", "H 0.678 0.356 -1.737", "H 0.354 1.794 -1.283"], "saddle 2": ["O -2.223 1.355 -1.204", "Si -0.758 0.561 -1.223", "O -0.297 0.711 -2.793", "O -0.016 1.539 -0.100", "H 1.223 -0.443 -0.954", "O -1.229 -0.960 -0.744", "N -0.944 -1.001 2.221", "O -1.182 1.833 2.399", "O 1.665 -1.422 1.281", "O 2.110 -0.657 -3.201", "H -2.911 0.995 -1.781", "H 0.543 0.283 -3.071", "H 0.893 1.239 0.065", "H -0.486 -1.585 -0.759", "H 0.068 -1.182 2.009", "H -1.474 -1.198 1.361", "H -1.068 0.008 2.460", "H -1.270 -1.597 2.988", "H -0.563 2.278 2.999", "H -0.754 1.873 1.512", "H 2.369 -0.889 1.683", "H 1.540 -1.028 0.360", "H 1.890 -0.643 -2.214", "H 2.874 -0.066 -3.293"], "intermediate 2": ["O -1.609 2.017 -2.539", "Si -0.588 1.180 -1.574", "O 0.802 0.821 -2.345", "O -0.342 2.182 -0.303", "H 2.377 -0.403 -0.951", "O -1.338 -0.210 -1.093", "N 0.081 -0.888 2.136", "O 0.571 -2.027 -0.429", "O 1.798 1.055 0.987", "O -2.530 0.008 1.409", "H -2.034 1.552 -3.274", "H 1.504 0.303 -1.803", "H 0.429 1.927 0.261", "H -0.731 -0.974 -0.902", "H 0.736 -0.099 1.955", "H -0.904 -0.557 2.044", "H 0.243 -1.288 3.065", "H 0.253 -1.594 1.395", "H 0.689 -2.862 -0.907", "H 1.375 -1.455 -0.661", "H 2.564 1.558 1.305", "H 2.139 0.473 0.231", "H -2.250 -0.075 0.468", "H -3.238 -0.644 1.523"], "saddle 3": ["O -1.621 2.016 -2.529", "Si -0.579 1.173 -1.575", "O 0.815 0.800 -2.287", "O -0.386 2.180 -0.287", "H 2.341 -0.339 -1.070", "O -1.370 -0.206 -1.091", "N 0.091 -0.885 2.112", "O 0.559 -2.064 -0.443", "O 1.816 1.088 1.003", "O -2.522 0.018 1.412", "H -2.013 1.553 -3.284", "H 1.614 0.210 -1.666", "H 0.389 1.952 0.275", "H -0.778 -0.978 -0.918", "H 0.746 -0.096 1.939", "H -0.894 -0.551 2.027", "H 0.254 -1.292 3.038", "H 0.260 -1.586 1.367", "H 0.676 -2.921 -0.881", "H 1.342 -1.509 -0.713", "H 2.578 1.583 1.342", "H 2.159 0.549 0.239", "H -2.247 -0.060 0.467", "H -3.230 -0.634 1.526"], "the products' complex": ["O 1.719 -1.040 2.427", "Si 0.846 -0.473 1.138", "O -0.243 -1.656 0.665", "O 2.032 -0.367 -0.007", "H 1.558 -4.259 0.196", "O 0.816 0.893 -2.180", "N -2.442 0.939 0.421", "O 0.357 2.830 -0.342", "O 0.020 0.857 1.387", "O -1.448 -0.722 -1.755", "H 1.241 -1.150 3.262", "H 0.124 -2.546 0.552", "H 1.738 0.024 -0.860", "H 1.240 1.168 -3.007", "H 0.671 1.720 -1.650", "H -2.738 1.902 0.238", "H -2.338 0.426 -0.476", "H -3.149 0.476 1.001", "H 1.142 3.350 -0.115", "H 0.285 2.125 0.372", "H 1.811 -4.040 0.881", "H -1.472 0.921 0.902", "H -0.703 -0.153 -2.049", "H -1.067 -1.222 -1.003"], "saddle 4": ["O -1.942 -0.071 -2.281", "Si -0.862 -0.129 -1.015", "O 0.010 -1.484 -1.556", "O 0.378 0.949 -0.943", "H -1.908 1.388 -0.431", "O -1.396 -0.799 0.429", "N -1.094 2.771 1.253", "O 0.571 -1.575 2.248", "O 2.126 -2.270 0.021", "O 3.000 0.155 -0.899", "H -2.615 0.620 -2.204", "H -0.528 -2.255 -1.783", "H 1.307 0.616 -1.021", "H -2.018 -0.243 0.922", "H -0.557 2.223 1.931", "H -0.478 3.488 0.858", "H -1.861 3.237 1.746", "H -1.551 1.986 0.297", "H -0.172 -1.330 1.649", "H 0.239 -2.325 2.764", "H 1.369 -2.108 -0.592", "H 1.723 -2.098 0.901", "H 2.836 -0.752 -0.534", "H 3.422 0.007 -1.760"]}, "run_times": ["search by a learned potential (OrbMol-v2) plus a model of solvation (24 atoms): 536 s on 32 vCPUs (AMD EPYC).", "convergence of saddles, with the descents to their ends, by B3LYP-D4 in C-PCM water, in PySCF, 4 runs (24 atoms): 405 to 547 s each on 8 vCPUs (AMD EPYC, Intel Xeon).", "relaxation of the lowest candidates by B3LYP-D4 in C-PCM water, in PySCF, 4 runs (24 atoms): 272 to 385 s each on 8 vCPUs (AMD EPYC, Intel Xeon).", "vibrations by B3LYP-D4 in C-PCM water, in PySCF, 8 runs (24 atoms): 434 to 675 s each on 16 vCPUs (AMD EPYC, Intel Xeon).", "search by a learned potential (OrbMol-v2) plus a model of solvation, 4 runs (2 to 9 atoms): 10 to 208 s each on 4 vCPUs (AMD EPYC).", "relaxation of the lowest candidates by B3LYP-D4 in C-PCM water, in PySCF, 5 runs (2 to 16 atoms): 12 to 155 s each on 4 vCPUs (AMD EPYC).", "vibrations by B3LYP-D4 in C-PCM water, in PySCF, 5 runs (2 to 16 atoms): 4 to 267 s each on 4 vCPUs (AMD EPYC).", "search by a learned potential (OrbMol-v2) plus a model of solvation (16 atoms): 433 s on 16 vCPUs (AMD EPYC).", "def2-TZVPD single points in PySCF, in four functionals in SMD water, and in ωB97M-V also in C-PCM and a vacuum, 13 runs (2 to 24 atoms): 5 to 626 s each on 4 vCPUs (AMD EPYC, Intel Xeon)."]}